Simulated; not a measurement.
{"formula": "YOF", "space_group": "P2_1/c", "property": "point defect", "of": {"defect": "Y vacancy"}, "method": {"name": "HSE06 supercell at one k-point, with the atoms held where r²SCAN left them after a search in PBEsol, and corrected for its size", "program": "VASP 6.6.1, with our DFT code for the band gap and the permittivities, and pydefect 0.10.1 for the correction", "known_error": "This sort of defect wasn't checked systematically, but donors' levels deeper than 0.1 eV were 0.3 eV from measured ones on average, and anion vacancies' 0.5 eV; it binds localised holes less deeply than our study in r²SCAN, by up to 2 eV in the widest gaps."}, "notes": ["Charges from +3 to −3 were calculated, in a supercell of 72 atoms whose images lie 10.2 Å apart. There, at one mean-value k-point, away from Γ, VASP relaxed 65 defect structures with PBEsol, and then, with r²SCAN, the best at each charge that the defect held. A relaxation stops, often at its first step in the second functional, once it is predicted to gain under 4 meV more in the first or 8 meV in the second, and that gain is counted. One that runs out of steps may have up to 50 meV left. The size correction (after Kumagai and Oba) uses a static permittivity of 7.5 to 11.3 by axis.", "Only the nearest neighbours are listed, so longer bonds may be left out.", "The remaining notes are on the crystal's structure and ground state.", "The gap in r²SCAN is typically 20 to 30% too narrow, by our tests."], "caution": "Some of these results are doubtful; see the notes after them.", "structure": {"cell": {"a": 5.607, "b": 5.502, "c": 5.596, "beta": 99.7}, "sites": [["Y", "4e", 0.1953, 0.0245, 0.2863], ["O", "4e", 0.036, 0.7478, 0.51], ["F", "4e", 0.4468, 0.1868, 0.6422]], "relaxed_in": "r²SCAN", "starting_structure": "a calculated one from the Alexandria database"}, "values": {"host_band_gap_eV": 6.66, "stable_charges": null, "transition_levels": [{"charges": "+3/+2", "above_valence_band_eV": null, "below_conduction_band_eV": null}, {"charges": "+2/+1", "above_valence_band_eV": null, "below_conduction_band_eV": null}, {"charges": "+1/0", "above_valence_band_eV": null, "below_conduction_band_eV": null}, {"charges": "0/-2", "above_valence_band_eV": null, "below_conduction_band_eV": null}, {"charges": "-2/-3", "above_valence_band_eV": 2.09, "below_conduction_band_eV": 4.57}]}, "ground_state": {"method": "r²SCAN", "program": "our DFT code", "energy_above_hull_meV_per_atom": 6, "magnetic_order": "none"}, "notes_on_the_results": {"notes": ["VASP then ran HSE06 on seven of the defect's structures and on the perfect cell, with the atoms held. Those are the states that were stable in r²SCAN or might become so, and the hybrid hasn't tested any other charge. The valence-band top is the perfect cell's highest level, moved by r²SCAN's step from its k-point to the true top, and the gap of 6.7 eV is HSE06's by our DFT code.", "As the Fermi level rises through the gap, the defect's charge seems to go from +3 to +2, then +1, then 0, then −2, then −3. (+3/+2) isn't settled, and came out 0.06 eV above the valence-band top and 6.60 eV below the conduction-band bottom. (+2/+1) isn't settled, and came out 0.69 eV above the valence-band top and 5.97 eV below the conduction-band bottom. (+1/0) isn't settled, and came out 1.70 eV above the valence-band top and 4.96 eV below the conduction-band bottom. (0/−2) isn't settled: at a charge of −1, a further hole may well be held like the one before it, but this method can't show by how much. Whatever that state's energy, the charges 0 and −2 cross 1.90 eV above the valence-band top and 4.76 eV below the conduction-band bottom. The charge of 0 may not be stable at all, since the state at a charge of −1 may lie lower. (−2/−3) lies 2.09 eV above the valence-band top and 4.57 eV below the conduction-band bottom.", "Counting from the valence-band top, the study from r²SCAN's energies, in the same gap, has (+3/+2) at 0.10 eV; (+2/+1) at 0.83 eV; (+1/−2) unsettled at 1.54 eV; (−2/−3) at 2.68 eV. That study's energy at a charge of −2 isn't plain r²SCAN's, whose self-interaction tends to spread a carrier. The trapped hole's energy is taken from its orbital, as calculated in the same structure without that carrier. Not all of that study's levels are settled.", "At a charge of −3, its 4 nearest O (at first 2.23 to 2.28 Å away) move about 0.25 Å outwards, and its 3 nearest F (at first 2.30 to 2.41 Å away) move about 0.25 Å outwards. At a charge of −2, with one unpaired electron and 74% of the atoms' spin on one O, its 4 nearest O (at first 2.23 to 2.28 Å away) move about 0.2 Å outwards, and its 3 nearest F (at first 2.30 to 2.41 Å away) move about 0.25 Å outwards. At a charge of 0, with one unpaired electron and 91% of the atoms' spin on two O, one O atom nearby moves 1.3 Å, and then has 1 O at 1.37 Å. At a charge of +1, one O atom nearby moves 2.3 Å, into the empty site, and then has 2 O at 1.47 Å. At a charge of +2, with one unpaired electron and 92% of the atoms' spin on three O, one O atom nearby moves 2.4 Å, into the empty site, and then has 2 O at 1.38 Å.", "At a charge of 0, HSE06 leaves a force of 1.8 eV/Å, net of any in the perfect cell, on an atom, so that state might gain up to some tenths of an eV by relaxing. With self-interaction taken out, the study in r²SCAN traps a hole 2.68 eV from the valence-band top, at a charge of −2. Methods can differ by half an eV or more on such a carrier, even on one structure.", "At a charge of −1 at least one starting structure didn't settle, or rearranged the whole cell, and is left out. At a charge of −1 or above, the vacancy's holes can bond the anions around it in many ways. So further starting structures brought those anions together, or moved one towards the empty site. The most promising new structures, if any, were also relaxed in r²SCAN, and count where it finds them clearly lower. A still lower one isn't ruled out. That near the valence-band top, and at so high a charge, (+3/+2) may not lie in the gap at all, given the error of the correction for the cell's size.", "HSE06 often makes so wide a gap too narrow, by a few tenths of an eV or, in the widest, by over 2 eV, so levels may lie further from one edge or both than is given, and one just inside the true gap may be missed.", "The remaining notes are on the crystal's structure and ground state.", "The crystal lies 6 meV per atom above another structure of this formula, a measured one (COD 2106385) in space group R-3m."]}, "run_times": {"this_property": ["Our DFT code, r²SCAN single point (12 atoms, 60 k-points): 8 s on 4 vCPUs (AMD EPYC).", "Our DFT code, HSE06 single point with band energies (12 atoms, 36 k-points, bands at 5 k-points): 42 s on 16 vCPUs (AMD EPYC).", "Our DFT code, r²SCAN single point with band energies (12 atoms, 126 k-points, bands at 4 k-points): 10 s on 4 vCPUs (AMD EPYC).", "Our DFT code, r²SCAN DFPT Γ-point phonons, permittivity and Born charges with their ground state (12 atoms, 60 k-points, further k-points of its own for the field's response): 19 s on 16 vCPUs (AMD EPYC).", "pydefect, finite-size charge corrections, 83 runs: 2 to 4 s each on 4 vCPUs, summing to 3.4 min.", "Its runs, timed or not, include those on the perfect crystal, and the semilocal search for the defect's structures."]}}